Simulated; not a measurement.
{"formula": "LaPS", "space_group": "Pnma", "property": "relaxed structure and formation energy", "method": {"name": "r²SCAN", "program": "dft", "known_error": "On compounds other than oxides and halides in our tests, it missed measured formation enthalpies by 0.06 eV per atom and volumes by 1.6% on average. Its competing phases and elements may have used any of our builds. Put on one zero, their energies agreed within 0.13 meV per atom in nine of ten, but about one magnetic run in fifty ended in another state."}, "notes": ["A learned potential took the relaxation's first steps, and DFT finished it. No distortion of lower symmetry was looked for, except any that an order of spins or orbitals brings, so the crystal may be unstable against one.", "The hull is built from a list of measured and predicted phases of these elements, in the same method. Most of those were relaxed by a learned potential and then loosely by DFT, which in a few left the potential's cell as it was.", "A crystal with this formula and space group has been made, but this one began from another, predicted structure, and needn't have the same arrangement of atoms.", "The formation energy is relative to double hcp La, black P (measured enthalpies usually start from red P or else from white P, which lies higher) and orthorhombic S₈."], "caution": "Some of these results are doubtful; see the notes after them.", "values": {"formation_energy_eV_per_atom": -1.84, "energy_above_hull_meV_per_atom": 62, "cohesive_energy_eV_per_atom": 5.26, "band_gap_eV": 0.0, "states_at_fermi_level_per_eV_per_atom": 0.005, "unenhanced_sommerfeld_coefficient_mJ_per_K2_per_mol_of_atoms": 0.012, "density_g_per_cm3": 4.87, "volume_Å3_per_atom": 22.95, "magnetic_order": "none", "dimensions_of_bonding": 3, "is_polar": false, "nearest_neighbours_Å": {"P–P": 2.38, "La–S": 2.89}, "neighbours": {"La": "5 S (2 at 2.89, 2 at 2.91 and 1 at 3.01 Å) and 4 P (1 at 3.06, 2 at 3.25 and 1 at 3.29 Å)", "P": "2 P at 2.38 Å (108° apart) and 4 La (1 at 3.06, 2 at 3.25 and 1 at 3.29 Å)", "S": "5 La (2 at 2.89, 2 at 2.91 and 1 at 3.01 Å)"}, "shortest_distances_of_other_pairs_Å": {"La–La": 3.85}, "lowest_mixture_of_other_formulas": [{"formula": "La3PS3", "space_group": "P2_13", "share_of_atoms": 0.389, "formation_energy_eV_per_atom": -2.33, "structure_is_by_analogy": true}, {"formula": "LaP5", "space_group": "P2_1/m", "share_of_atoms": 0.333, "formation_energy_eV_per_atom": -0.693, "structure_is_from": "the Materials Project"}, {"formula": "La2S3", "space_group": "Pnma", "share_of_atoms": 0.278, "formation_energy_eV_per_atom": -2.517, "structure_is_from": "the Materials Project"}], "energy_above_that_mixture_meV_per_atom": -4}, "structure": {"cell": {"a": 17.561, "b": 3.849, "c": 4.075}, "sites": [["La", "4c", 0.1427, 0.25, 0.2129], ["P", "4c", 0.0042, 0.25, 0.67], ["S", "4c", 0.3143, 0.25, 0.2162]], "relaxed_in": "r²SCAN", "before_relaxation": {"source": "a guess, made by putting other elements into another crystal's structure, and relaxing or resizing it with learned potentials", "space_group": "Pnma", "cell": {"a": 17.626, "b": 3.885, "c": 4.079}, "sites": [["La", "4c", 0.1421, 0.25, 0.2125], ["P", "4c", 0.0044, 0.25, 0.6648], ["S", "4c", 0.3153, 0.25, 0.2169]]}}, "notes_on_the_results": {"notes": ["The states at the Fermi level are averaged over about 0.1 eV. The mesh of k-points doesn't resolve so few, so they and the Sommerfeld coefficient are only rough.", "Through its 4 P and 5 S, La shares faces with 4 La, edges with 8 La, and corners with 4 La.", "The crystal lies 62 meV per atom above another structure of this formula, one from the Materials Project in space group Pnma too but with its atoms arranged differently. That structure has a formation energy of −1.902 eV per atom and 23.4 Å³ per atom, and is listed with 24 atoms in its primitive cell. On its own mesh of k-points, that structure's gap is 0.5 eV in r²SCAN (a full calculation, which looks between those k-points, may find it up to 1 eV narrower, or closed).", "The relaxed crystal is itself among the listed phases.", "No moments survive from a start with parallel spins.", "Any gap is under 0.05 eV, as the valence and conduction bands touch or nearly do. They are at most 0.01 eV apart.", "Its bands, in r²SCAN, touch or overlap only slightly, and that functional can close a real gap."]}, "run_times": {"relaxation_and_ground_state": ["The learned potential PET-MAD, first guess at the structure, which DFT may not use (12 atoms): 15 s on 4 vCPUs (AMD EPYC).", "r²SCAN single point, 3 runs (12 atoms): from 12 s (32 k-points, spin-polarised) to 21 s (192 k-points) on 4 vCPUs (AMD EPYC), summing to 47 s.", "r²SCAN relaxation (12 atoms, 64 k-points, 6 steps): 25 s on 4 vCPUs (AMD EPYC).", "r²SCAN single point with band energies, 2 runs (12 atoms, 84 k-points): 10 s (bands at 109 k-points) and 20 s (bands at 500 k-points) on 16 vCPUs (AMD EPYC).", "r²SCAN single point with band energies, 4 runs (12 atoms, 84 k-points): from 13 s (bands at 19 k-points) to 22 s (bands at 48 k-points) on 4 vCPUs (AMD EPYC), summing to 67 s.", "Together these used 18 vCPU-minutes."]}}